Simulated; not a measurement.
{"what": "Modifying a surface, as before an etch: added Br, on bare NiAl(110)", "coverage": "12 Br atoms in the cell, which is 13.0 per nm², or 3/2 for each (1×1) cell of the unreconstructed face", "series": "The coverage changes, through 1, 4, 8, 12 and 16 in the cell.", "method": "Plane-wave PAW DFT in our DFT code, with a smooth cutoff centred on 570 eV, a Γ-centred 3×3 mesh, a dipole correction, and Gaussian smearing of 0.2 eV, extrapolated to zero. Slabs and gases were relaxed in r²SCAN+rVV10. RPBE and rev-vdW-DF2 are single points on the r²SCAN+rVV10 structures and lattice, and of those only rev-vdW-DF2 has dispersion. The cell keeps the untreated lattice, so a modified layer can be strained. Energies have no zero-point, thermal or spin–orbit terms, and none is a barrier. Each slab's energy had a search for lower electronic states, spin-polarised ones included. Each gas is the lowest of a few shapes, in each functional's own lowest spin, which needn't be the measured ground state.", "starting_surface": "Al₃₂Ni₃₂, over 92.4 Å². The slab was cut from the bulk crystal, with 4 atomic layers. The lowest 2 are held at the bulk's places.", "search": "Basin hopping with short anneals, on the learned potentials PET-MAD-XS and PET-MAD-S (1.6), which have no spin, tried 16,475 structures, with the added atoms on the surface, in its bonds and beneath it. From the lowest, 200 more were tried on another learned potential. In at least one round the lowest there didn't count, as part of its layer had come off or stood too high. The lowest structures at a neighbouring coverage (after a further search) and with other added elements were also tried here, first on a learned potential. The surface's own atoms could move, but none was added or lost. A structure didn't count if a molecule had come off, if two like added atoms had bonded, if one lay among the held atoms, or if it stood over 6 Å above the starting top. As that limit had refused lower structures here, a last search of 3,297 more, and then on the other potential, allowed 9 Å. DFT calculated 29 of them and relaxed 17, with PET-MAD-S choosing the optimiser's steps. DFT ranked them without spin, apart from the few that had a search for lower states, and then tried 17 of the others again with spin. The lowest in this cell needn't be the real surface's form, nor one that it can reach.", "known_errors": "This kind's check against measurements passed for structures, and missed for energies and levels. In r²SCAN+rVV10, 25 bond lengths of adatoms on metals, Si and Ge were off by a mean 1.3% (0.03 Å), and the commonest site was right in all 30 layers, though for I on Ni(100) the lowest structure was a rebuilt one, and not the measured overlayer. It overbound H, O, Cl and I on metals by a mean 12% of the bond to the free atom (0.41 eV in 14 cases, against a mark of 8%), and by 28% in the four with a halogen. On those 14, rev-vdW-DF2 erred by 12% and RPBE by 5%. They take the lowest calculated coverage, which can be below the measured one. In r²SCAN+rVV10, eight changes of a work function, ionisation energy or electron affinity were off by a mean 38% (0.51 eV, against a mark of 25%), and 11 of 12 measured signs were right. The largest error was 87% (2.6 eV), for O on diamond, where the search found a rebuilt layer that the real surface needn't have. Against nine measured enthalpies of reactions among main-group gases, the bare electronic energies were off by a mean 2% (0.16 eV) in r²SCAN+rVV10, 8% in RPBE, 5% in rev-vdW-DF2 and 2% in HSE06. Against four of tungsten's fluorides, which also lack spin–orbit coupling, r²SCAN+rVV10 overbound by a mean 7% (0.9 eV). Removal energies haven't been checked against measurements, and aren't etch rates. They can jump by several eV between coverages, with how well the hole heals. Of about 1,600 whose remaining atoms another calculation also reached, a fifth were over 10% lower with the rest in its lowest known form. RPBE's removal energies can be far below the others'. In one test each on Si, TiN and HfO₂, relaxing the slabs in RPBE at its own volume raised them by 1, 5 and 19% (up to 0.65 eV), which closed under a fifth of that difference. A second search, twice as hard and from another seed, ended over 0.05 eV a cell above or below the first in 3 of 78 plain overlayers, and in 33 of 76 rebuilt layers. Those 33 differed by a median 3% of the mean reaction energy (0.04 eV), and four by over 10%. On the same structures and one k-point, VASP differed from our DFT code by a mean 0.7% in both 173 reaction energies (0.01 eV) and 100 removal energies (0.03 eV). Lower structures can still have been missed. A rebuilt layer's shift of levels depends on the structure that its search ended in, which all the methods share. In 76 such layers a second search moved it by a mean 22% (0.24 eV) in r²SCAN+rVV10, and by up to 2 eV, with a change of sign. It moved 78 plain overlayers' shifts by a mean 4%, and seven of those by 0.05 to 0.5 eV.", "lowest_structure_in_r²SCAN+rVV10": "Back bonds broken in the cell: 14. Added atoms that lie beneath a neighbour: 5. Atoms other than H, N, O, S and halogens that lie over 1.2 Å from the starting places that they best match: 2 Al (up to 6.3 Å; 2 lifted by over 1.5 Å, and at most 5.9) and 1 Ni (up to 2.4 Å). New bonds among the surface's own atoms: 3 Ni–Ni.", "reaction_energies_eV (negative is downhill)": [{"reaction": "1/2 Br₂(g) → Br(surface)", "mean_from_the_starting_surface": {"r²SCAN+rVV10": -1.68, "RPBE": -1.14, "rev-vdW-DF2": -1.51}, "methods_on_its_sign": "they agree", "mean_from_8_to_12_in_the_cell": {"r²SCAN+rVV10": -1.26, "RPBE": -1.14, "rev-vdW-DF2": -1.19}}, {"reaction": "Br(g) → Br(surface)", "mean_from_the_starting_surface": {"r²SCAN+rVV10": -2.85, "RPBE": -2.25, "rev-vdW-DF2": -2.76}, "methods_on_its_sign": "they agree"}, {"reaction": "HBr(g) → Br(surface) + 1/2 H₂(g)", "mean_from_the_starting_surface": {"r²SCAN+rVV10": -1.16, "RPBE": -0.66, "rev-vdW-DF2": -1.07}, "methods_on_its_sign": "they agree"}], "taking_off_an_atom": {"about": "The energy to take one atom of the surface into the gas, alone or with ligands from within 5 Å. PET-MAD-S ranked up to 12 unlike atoms that have enough within that reach, mostly with only their own and the nearest others, and DFT relaxed what the easiest of those left behind. That had no further search, so each value is an upper bound on its reaction's energy in this cell. A lone atom was taken from a modified site. Bonds and moves are net changes, since a like atom can drop into the hole. Only these products were tried.", "from_this_surface": [{"leaves_as": "Ni(g)", "its_unpaired_electrons_in_r²SCAN+rVV10": 2, "energy_eV": {"r²SCAN+rVV10": 5.19, "RPBE": 4.44, "rev-vdW-DF2": 5.25}, "methods_on_the_sign": "they agree", "bonds_cut": {"Al–Ni": 5, "Ni–Ni": 1, "Ni–Br": 1}, "atoms_tried": 8, "largest_move_of_the_rest_Å": 0.37}, {"leaves_as": "NiBr₂(g)", "its_unpaired_electrons_in_r²SCAN+rVV10": 2, "energy_eV": {"r²SCAN+rVV10": 3.55, "RPBE": 2.89, "rev-vdW-DF2": 3.7}, "methods_on_the_sign": "they agree", "bonds_cut": {"Al–Ni": 4, "Ni–Ni": 1, "Ni–Br": 1, "Al–Br": 2}, "net_bonds_gained_by_the_rest": {"Al–Ni": 2, "Al–Br": 2, "Ni–Br": -1}, "its_ligands": "It had 1 of its 2 ligands, but by the net change it left 1 of those behind, and took 2 from other atoms.", "atoms_tried": 8, "largest_move_of_the_rest_Å": 6.73}, {"leaves_as": "AlBr₃(g)", "its_unpaired_electrons_in_r²SCAN+rVV10": 0, "energy_eV": {"r²SCAN+rVV10": 0.84, "RPBE": 0.0, "rev-vdW-DF2": 0.74}, "methods_on_the_sign": "too near zero to tell", "bonds_cut": {"Al–Br": 1}, "its_ligands": "It had 3 of its 3 ligands already.", "atoms_tried": 2, "largest_move_of_the_rest_Å": 0.69}], "from_the_starting_surface": [{"leaves_as": "Ni(g)", "its_unpaired_electrons_in_r²SCAN+rVV10": 2, "energy_eV": {"r²SCAN+rVV10": 5.87, "RPBE": 5.21, "rev-vdW-DF2": 5.91}, "methods_on_the_sign": "they agree", "bonds_cut": {"Al–Ni": 6}, "atoms_tried": 1, "largest_move_of_the_rest_Å": 0.11}]}, "the_modified_layer": {"about": "All in r²SCAN+rVV10, as means over each group. For the surface's own atoms, two numbers are the values before and after the modification. Bonds are judged by distance. A back bond joins two of the starting surface's atoms, other than H and terminal groups, and counts as broken once it's 25% longer or another atom has gone into it. ICOHP (more negative for a stronger covalent bond, and not a bond energy) and the bond order ICOBI come from our DFT code's own, still provisional projection, and compare only between bonds of the same elements. Bader's charges are left out where their basins are in doubt. Löwdin's depend on the projection, and show only trends.", "added_atoms": [{"atoms": "4 Br, bonded to 1 Al and 1 Ni", "height_over_those_Å": 2.03, "Bader_charge_e": -0.62, "Löwdin_charge_e": -0.11, "Br–Ni": {"length_Å": 2.405, "range_Å": [2.35, 2.43], "ICOHP_eV": -1.47, "ICOBI": 0.24}, "Br–Al": {"length_Å": 2.424, "range_Å": [2.36, 2.48], "ICOHP_eV": -4.76, "ICOBI": 0.65}}, {"atoms": "3 Br, bonded to 1 Al, with at least one of those over 0.6 Å above it", "height_over_those_Å": -0.92, "Bader_charge_e": -0.79, "Löwdin_charge_e": -0.23, "Br–Al": {"length_Å": 2.293, "range_Å": [2.27, 2.33], "ICOHP_eV": -6.05, "ICOBI": 0.83}}, {"atoms": "2 Br, bonded to 1 Al", "height_over_those_Å": 1.67, "Bader_charge_e": -0.77, "Löwdin_charge_e": -0.21, "Br–Al": {"length_Å": 2.236, "ICOHP_eV": -6.82, "ICOBI": 0.99}}, {"atoms": "1 Br, bonded to 3 Ni", "height_over_those_Å": 1.9, "Bader_charge_e": -0.45, "Löwdin_charge_e": -0.16, "Br–Ni": {"length_Å": 2.479, "range_Å": [2.42, 2.59], "ICOHP_eV": -1.22, "ICOBI": 0.18}}, {"atoms": "1 Br, bonded to 1 Al and 2 Ni, with at least one of those over 0.6 Å above it", "height_over_those_Å": 0.61, "Bader_charge_e": -0.65, "Löwdin_charge_e": -0.13, "Br–Ni": {"length_Å": 2.496, "range_Å": [2.41, 2.58], "ICOHP_eV": -1.22, "ICOBI": 0.16}, "Br–Al": {"length_Å": 2.409, "ICOHP_eV": -4.77, "ICOBI": 0.62}}, {"atoms": "1 Br, bonded to 2 Al, with at least one of those over 0.6 Å above it", "height_over_those_Å": 0.23, "Bader_charge_e": -0.81, "Löwdin_charge_e": -0.09, "Br–Al": {"length_Å": 2.454, "range_Å": [2.35, 2.56], "ICOHP_eV": -4.39, "ICOBI": 0.59}}], "lowest_and_highest_added_atom_over_the_starting_top_Å": [1.7, 8.11], "mean_distance_to_the_nearest_like_added_atom_Å": {"Br": 3.6}, "the_surface's_atoms": [{"atoms": "4 Al, bonded to 1 Br of the added atoms", "rise_Å": -0.08, "Bader_charge_e": [1.51, 1.89], "change_of_Löwdin_charge_e": 0.17, "back_bonds_an_atom": {"before": 6.0, "kept": 5.8, "broken": 0.2}, "kept_back_bonds": {"to": "Ni", "length_Å": [2.509, 2.489], "ICOHP_eV": [-1.41, -1.38], "ICOBI": [0.24, 0.224]}}, {"atoms": "2 lifted Al, bonded to 4 Br of the added atoms", "rise_Å": 4.8, "Bader_charge_e": [1.51, 2.37], "change_of_Löwdin_charge_e": 1.01, "back_bonds_an_atom": {"before": 6.0, "kept": 0.0, "broken": 6.0}}, {"atoms": "7 Ni, bonded to 1 Br of the added atoms", "rise_Å": -0.03, "Bader_charge_e": [-1.81, -1.38], "change_of_Löwdin_charge_e": -0.01, "back_bonds_an_atom": {"before": 6.0, "kept": 5.1, "broken": 0.9, "new": {"Ni": 0.7}}, "kept_back_bonds": {"to": "Al", "length_Å": [2.442, 2.433], "ICOHP_eV": [-1.55, -1.57], "ICOBI": [0.26, 0.255]}}, {"atoms": "1 Ni, bonded to 2 Br of the added atoms", "rise_Å": 0.09, "Bader_charge_e": [-1.8, -0.14], "change_of_Löwdin_charge_e": -0.06, "back_bonds_an_atom": {"before": 6.0, "kept": 2.0, "broken": 4.0, "new": {"Ni": 5.0}}, "kept_back_bonds": {"to": "Al", "length_Å": [2.431, 2.663], "ICOHP_eV": [-1.53, -1.41], "ICOBI": [0.254, 0.268]}}], "broken_back_bonds_in_the_cell": 14}, "levels_eV": {"work_function_before_and_after": {"r²SCAN+rVV10": [4.87, 6.21], "RPBE": [4.62, 5.95], "rev-vdW-DF2": [4.89, 6.19]}, "its_change": {"r²SCAN+rVV10": 1.34, "RPBE": 1.33, "rev-vdW-DF2": 1.3}}, "other_structures": {"others_that_r²SCAN+rVV10_relaxed_to_within_0.01_to_0.2_eV_a_cell": 2, "some_with_other_sites_or_bonds (which needn't be the next lowest)": [{"r²SCAN+rVV10_energy_above_this_one_eV_a_cell": 0.03, "added_atoms": "3 Br bonded to 1 Al; 3 Br bonded to 1 Al and 1 Ni; 2 Br bonded to 1 Al, with at least one of those over 0.6 Å above it; 1 Br bonded to 1 Al and 2 Ni; 1 Br bonded to 1 Al and 2 Ni, with at least one of those over 0.6 Å above it; 1 Br bonded to 2 Al and 1 Ni; 1 Br bonded to 2 Al, with at least one of those over 0.6 Å above it. Broken bonds of the surface's own: 14. New ones: 4."}, {"r²SCAN+rVV10_energy_above_this_one_eV_a_cell": 0.36, "added_atoms": "4 Br bonded to 1 Al; 3 Br bonded to 2 Al; 2 Br bonded to 1 Al and 1 Ni, with at least one of those over 0.6 Å above it; 1 Br bonded to 1 Al and 1 Ni; 1 Br bonded to 1 Al and 2 Ni; 1 Br bonded to 3 Ni. Broken bonds of the surface's own: 18. New ones: 7."}, {"r²SCAN+rVV10_energy_above_this_one_eV_a_cell": 0.49, "added_atoms": "5 Br bonded to 1 Al; 4 Br bonded to 1 Al and 2 Ni; 2 Br bonded to 2 Al, with at least one of those over 0.6 Å above it; 1 Br bonded to 3 Al, with at least one of those over 0.6 Å above it. Broken bonds of the surface's own: 12."}]}, "structure": {"about": "Relaxed in r²SCAN+rVV10, in Cartesian Å, and without its 32 deepest atoms.", "cell": [[11.43, 0.0, 0.0], [-5.715, 8.082, 0.0], [0.0, 0.0, 26.0]], "added": ["Br 8.35 1.26 16.24", "Br 6.52 2.68 13.17", "Br -1.23 2.31 13.16", "Br 2.40 7.27 13.01", "Br 6.41 7.06 12.96", "Br 1.64 2.14 10.96", "Br -2.32 7.22 10.16", "Br 6.23 4.84 10.02", "Br 6.62 0.78 9.98", "Br 2.58 5.32 9.92", "Br 10.17 0.17 9.88", "Br -1.45 3.81 9.83"], "others": ["Al 8.05 1.23 14.02", "Al -0.02 0.77 11.85", "Al 1.37 2.05 8.18", "Al -1.44 6.08 8.14", "Al 7.05 6.08 8.08", "Ni 9.97 1.95 8.03", "Al 7.32 2.00 8.03", "Al 4.28 2.03 8.02", "Al 1.45 6.07 7.98", "Ni 2.86 0.06 7.97", "Ni 2.84 3.97 7.94", "Ni 5.77 3.90 7.92", "Ni 0.14 0.05 7.91", "Ni -0.03 4.08 7.90", "Ni -0.01 8.05 7.89", "Ni -2.86 4.08 7.87", "Al 9.95 0.03 6.18", "Ni -2.84 6.04 6.09", "Ni -0.02 6.07 6.08", "Ni 2.83 2.03 6.07", "Ni 5.76 2.02 6.07", "Al 4.29 4.07 6.04", "Ni 5.66 6.10 6.03", "Al 1.47 8.07 6.03", "Al 1.43 4.04 6.02", "Al -4.27 8.08 6.01", "Al 4.27 0.01 6.01", "Al -1.42 3.99 6.00", "Ni 0.01 2.01 6.00", "Al 7.13 4.08 5.99", "Ni 2.87 6.06 5.97", "Ni 8.57 2.03 5.97"]}, "run_times": ["r²SCAN+rVV10 relaxation of the starting surface in our DFT code, with other functionals' single points (64 atoms): 1,199 s on 16 vCPUs (AMD EPYC).", "r²SCAN+rVV10 relaxations of a gas in our DFT code, with other functionals' single points, 7 runs (1 to 4 atoms): 29 to 1,673 s each on 8 vCPUs (AMD EPYC).", "relaxations with the treatment undone, on the learned potential PET-MAD-S (1.6): 19 s on 32 vCPUs (AMD EPYC 9755).", "r²SCAN+rVV10 relaxations of the surfaces that products leave behind, in our DFT code, with other functionals' single points, 2 runs (63 to 75 atoms): 813 to 4,387 s each on 32 vCPUs (AMD EPYC 9755, Intel Xeon).", "basin hopping on the learned potentials PET-MAD-XS and PET-MAD-S (1.6), 4 runs (76 atoms): 1,464 to 2,272 s each on 16 vCPUs (AMD EPYC, Intel Xeon).", "random changes to structures, with no calculation, 2 runs: 5 s each on 4 vCPUs (Intel Xeon).", "relaxations with a learned potential, and not DFT, 4 runs (76 atoms): 1 to 39 s each on one shared H100.", "r²SCAN+rVV10 relaxations of a coverage's candidates in our DFT code, with other functionals' single points, 7 runs (76 atoms): 185 to 3,535 s each on 32 vCPUs (AMD EPYC, AMD EPYC 9755, Intel Xeon, Intel Xeon 6975P-C)."]}